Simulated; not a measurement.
{"formula": "TlGdSiS4", "space_group": "P2_1", "property": "relaxed structure and formation energy", "method": {"name": "r²SCAN+rVV10", "program": "our DFT code"}, "notes": ["A learned potential took the relaxation's first steps, and DFT finished it. No distortion of lower symmetry was looked for, except any that an order of spins or orbitals brings, so the crystal may be unstable against one.", "The values with spin–orbit coupling rest on a further run, with no atom moved and the spins started along c. All the others leave it out. In our tests on six compounds, our DFT code and VASP differed by 0.01 eV per atom on average in the coupling's effect on the formation energy.", "The hull is built from a list of measured and predicted phases of these elements, in the same method. Most of those were relaxed by a learned potential and then loosely by DFT, which in a few left the potential's cell as it was.", "Without spin–orbit coupling, which lowers free atoms of Tl, Pb, Bi and Po, the cohesive energy is too high.", "A label such as S1 counts that element's sites, in the structure's order.", "Our list of phases has no other structure of this formula, so none was compared.", "The gap in r²SCAN+rVV10 is typically 20 to 30% too narrow, by our tests.", "With spin–orbit coupling a gap in r²SCAN+rVV10 is usually too narrow, so it needn't be nearer the real one than the gap without.", "r²SCAN+rVV10 can choose the wrong magnetic order, or give one to a crystal that really has none."], "caution": "Some of these results are doubtful; see the notes after them.", "values": {"formation_energy_eV_per_atom": -1.357, "energy_above_hull_meV_per_atom": 0, "cohesive_energy_eV_per_atom": 4.75, "band_gap_eV": 2.83, "gap_is_direct": false, "least_direct_gap_eV": 2.91, "density_g_per_cm3": 5.04, "volume_Å3_per_atom": 24.39, "magnetic_order": "antiferromagnetic", "kind_of_order_is_decided_in_this_method": false, "net_moment_μB_per_formula_unit": 0.0, "formation_energy_with_spin_orbit_eV_per_atom": -1.332, "band_gap_with_spin_orbit_eV": 2.66, "dimensions_of_bonding": 3, "is_polar": true, "nearest_neighbours_Å": {"Si–S": 2.1, "Gd–S": 2.79, "Tl–S": 3.19}, "neighbours": {"Tl": "8 S at 3.19 to 3.54 Å [1 more S at 4.13 Å]", "Gd": "7 S at 2.79 to 2.97 Å", "Si": "4 S (1 at 2.10 and 3 at 2.13 Å) [SiS₄ tetrahedron, angles 102 to 115°]", "S1": "1 Si at 2.13 Å, 2 Gd at 2.80 and 2.97 Å and 1 Tl at 3.19 Å", "S2": "1 Si at 2.10 Å, 1 Gd at 2.79 Å and 3 Tl (1 at 3.30, 1 at 3.33 and 1 at 3.54 Å)", "S3 and S4": "1 Si at 2.13 Å, 2 Gd at 2.83 to 2.89 Å and 2 Tl at 3.28 to 3.46 Å"}, "shortest_distances_of_other_pairs_Å": {"Gd–Si": 3.37, "Tl–Si": 3.74}, "lowest_mixture_of_other_formulas": [{"formula": "Tl2Si2S5", "space_group": "C2/c", "share_of_atoms": 0.643, "formation_energy_eV_per_atom": -0.734, "structure_is_from": "OQMD"}, {"formula": "Gd2S3", "space_group": "Pnma", "share_of_atoms": 0.357, "formation_energy_eV_per_atom": -2.392, "structure_is_from": "the Materials Project"}], "energy_above_that_mixture_meV_per_atom": -31}, "structure": {"cell": {"a": 6.39, "b": 6.564, "c": 8.574, "beta": 108.3}, "sites": [["Tl", "2a", 0.2352, 0, 0.432], ["Gd", "2a", 0.2675, 0.0166, 0.9476], ["Si", "2a", 0.2859, 0.4827, 0.1808], ["S", "2a", 0.0852, 0.4349, 0.9333], ["S", "2a", 0.0924, 0.4835, 0.3383], ["S", "2a", 0.4829, 0.7496, 0.2085], ["S", "2a", 0.4752, 0.7462, 0.7745]], "relaxed_in": "r²SCAN+rVV10", "before_relaxation": {"source": "a guess, made by putting other elements into another crystal's structure, and relaxing or resizing it with learned potentials", "space_group": "P2_1", "cell": {"a": 6.472, "b": 6.656, "c": 8.744, "beta": 107.65}, "sites": [["Tl", "2a", 0.2378, 0, 0.4271], ["Gd", "2a", 0.2682, 0.0103, 0.947], ["Si", "2a", 0.278, 0.4753, 0.1725], ["S", "2a", 0.0805, 0.4265, 0.9322], ["S", "2a", 0.0866, 0.472, 0.3284], ["S", "2a", 0.4733, 0.7385, 0.2007], ["S", "2a", 0.4866, 0.7422, 0.7827]]}}, "notes_on_the_results": {"notes": ["The lowest orders that were compared lie within 1 meV per magnetic atom of each other, so in this method the crystal would order only below about 10 K, if at all, unless other pairs of spins couple more strongly.", "Through its 8 S, Tl shares faces with 2 Gd, edges with 4 Tl, 1 Gd and 3 Si, and corners with 2 Tl, 5 Gd and 2 Si. Through its 7 S, Gd shares faces with 2 Tl, edges with 1 Tl, 2 Gd and 3 Si, and corners with 5 Tl, 2 Gd and 1 Si. Through its 4 S, Si shares edges with 3 Tl and 3 Gd, and corners with 2 Tl and 1 Gd.", "The formation energy is relative to hcp Tl, ferromagnetic hcp Gd, diamond Si and orthorhombic S₈.", "The relaxed crystal is itself among the listed phases, one built by analogy with a form of KYSiS₄.", "The magnetic order is undecided, since the lowest states are too close to rank with confidence.", "The gap depends on the order: in r²SCAN+rVV10 and on the same k-points, another state, with a net moment of 7.0 μB per formula unit, has a gap that is 0.07 eV narrower.", "The band gap is indirect, from the zone-boundary point k = (0, 0, 0.5) to Γ. The least direct gap lies at the zone-boundary point k = (0, 0, 0.5). Here k is in the reciprocal axes of the conventional cell."], "on_the_method": {"known_error": "On compounds with a large volume per atom in our tests, it missed measured formation enthalpies by 0.06 eV per atom and volumes by 1.7% on average. Its competing phases and elements may have used any of our builds. Put on one zero, their energies agreed within 0.13 meV per atom in nine of ten, but about one magnetic run in fifty ended in another state."}}, "run_times": {"relaxation_and_ground_state": ["The learned potential PET-OMat, first guess at the structure, which DFT may not use (14 atoms): 7 s on 4 vCPUs (AMD EPYC).", "Our DFT code, r²SCAN+rVV10 single point, 5 runs (14 atoms, spin-polarised): from 24 s (3×3×3 k-mesh, light settings) to 40 s (30 k-points) on 4 vCPUs (Intel Xeon), summing to 2.5 min.", "Our DFT code, r²SCAN+rVV10 single point, 9 runs (spin-polarised, light settings): from 7 s (28 atoms, 12 k-points) to 20 s (14 atoms, 3×3×3 k-mesh) on 16 vCPUs, summing to 1.8 min.", "Our DFT code, r²SCAN+rVV10 relaxation, 3 runs (14 atoms, spin-polarised): from 24 s to 39 s (both of those: 120 k-points, 2 steps) on 16 vCPUs (Intel Xeon), summing to 93 s.", "Our DFT code, r²SCAN+rVV10 single point with band energies, 3 runs (14 atoms, spin-polarised): from 11 s (3×3×3 k-mesh, bands at 12 k-points) to 1.7 min (120 k-points, bands at 113 k-points) on 16 vCPUs, summing to 2.2 min.", "Our DFT code, r²SCAN+rVV10+SOC single point with band energies, 2 runs (14 atoms, 3×3×3 k-mesh): 14 s (with a search for the band edges over many further k-points) and 28 s (bands at 12 k-points) on 16 vCPUs.", "Together these used 1.8 vCPU-hours."]}}